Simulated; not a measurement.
{"formula": "Fr2PaI6", "space_group": "Fm-3m", "property": "altermagnetism and spin splitting", "method": {"name": "r²SCAN+rVV10", "program": "dft", "known_error": "Its classing of a given order agreed with a second analysis for all 137 antiferromagnets in our tests, so it is as sure as the calculated order and structure."}, "notes": ["The values leave out spin–orbit coupling.", "The remaining notes are on the crystal's structure and ground state.", "Nearly all the compounds of Fr from which the hull is built are copies of like elements' compounds, so a missing competing phase is likelier than usual.", "Few compounds of Pa have been made, so a missing competing phase is likelier than usual.", "A partly filled 5f shell has several states in r²SCAN, and a calculation can end in one that is up to 0.1 eV per atom above the lowest, with another gap and another ranking of the magnetic orders.", "The moments on protactinium are the spins alone, without the orbital moment, which opposes the spin and is usually as large or larger. The real moments on protactinium, and their order, may be quite different, or they may vanish.", "r²SCAN puts the filled 5f levels of protactinium too high and the empty ones too low, so the real gap may be much wider than r²SCAN's, as it was by 1.5 to 2 eV in our tests of three dioxides.", "With spin–orbit coupling a gap in r²SCAN+rVV10 is usually too narrow, so it needn't be nearer the real one than the gap without.", "r²SCAN+rVV10 can choose the wrong magnetic order, or give one to a crystal that really has none."], "caution": "The crystal's structure or ground state is in some doubt; see the notes after the results.", "structure": {"cell": {"a": 11.926}, "sites": [["Fr", "8c", 0.25, 0.25, 0.25], ["Pa", "4a", 0, 0, 0], ["I", "24e", 0.2536, 0, 0]], "relaxed_in": "r²SCAN+rVV10", "starting_structure": "a guess, made by putting other elements into another crystal's structure, with its cell estimated from like compounds, by learned potentials and a fit to DFT's volumes"}, "values": {"is_altermagnet": false, "largest_spin_moment_within_a_sphere_μB": 1.03}, "ground_state": {"method": "r²SCAN+rVV10", "program": "dft", "energy_above_hull_meV_per_atom": 0, "magnetic_order": "antiferromagnetic"}, "notes_on_the_results": {"notes": ["In the calculated order, spins are opposed in 2/3 of the Pa–Pa pairs at 8.43 Å and in none at 11.93 Å. The real crystal's pattern can be another.", "It isn't an altermagnet, since a translation takes one spin's atoms to the other's, which makes the two spins' bands the same at every k-point. None of the orders that were searched is one.", "The remaining notes are on the crystal's structure and ground state.", "The spins lie 8.4 Å or more apart and hardly couple, so they would be paramagnetic at all but the lowest temperatures.", "The ground state's band edges weren't searched for again with spin–orbit coupling, so its gap with that may be too wide."]}}